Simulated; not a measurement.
{"formula": "Sr3Pd7B2", "space_group": "R-3m", "property": "orbital make-up of the electronic states", "method": {"name": "r²SCAN, with Löwdin's projections of the states", "program": "our DFT code", "known_error": "In our tests on 61 crystals, our DFT code and VASP agreed within 0.05 eV on a centre and 1 point on a share nine times in ten, but another choice of orbitals often changes a share by 10 to 60% of itself, and typically moves a centre by 0.1 eV, or by 0.3 for an early metal's d and 0.7 for a metal's p."}, "notes": ["Our DFT code projects the states on free atoms' orbitals, made orthogonal by Löwdin's method, and our own script averages over energy, so counts and shares are approximate.", "A shell's centre is the mean energy of the middle 80% of its filled states, over all its element's atoms, and its marks are the means around their 10% and 90% points. Its count includes its share of the bonds, so a formally empty shell has one too.", "Energies are from the Fermi level, and states are counted down to −12 eV, or −17 for B 2p. A shell may have gaps between its marks, so its centre is a mean and needn't be a level. Weight in a distant band can pull a mark far out, and the centre too.", "Densities of states are of both spins, and are converged to about 5%, except beside narrow peaks and in dips. Those at the Fermi level are averaged over about 0.1 eV, so beside a steep edge they take in its tail.", "The rest of the states lies in shells that aren't named, such as most elements' outer s, or in no orbital, as between the atoms. Most metals' empty p shells aren't projected on, so their neighbours' counts and shares take in part of that weight.", "The empty d shell of Sr is projected on for the shares, and not for the counts.", "The d shell of Sr is wide enough to take in part of the neighbours' states, so its weight at the Fermi level can be too high."], "values": {"filled_shells": {"Pd 4d": {"electrons_per_atom": 9.3, "centre_eV": -3.35, "lower_mark_eV": -5.3, "upper_mark_eV": -1.8}, "B 2p": {"electrons_per_atom": 2.4, "centre_eV": -4.43, "lower_mark_eV": -6.1, "upper_mark_eV": -0.7}}, "states_at_the_fermi_level_per_eV_per_atom": 0.21, "mean_states_per_eV_per_atom_in_ranges_from_the_fermi_level": {"−1.5 to 0 eV": 0.37, "−0.3 to 0 eV": 0.21, "0 to 0.3 eV": 0.29, "0 to 1.5 eV": 0.39}, "shares_at_the_fermi_level_percent": {"Pd 4d": 29, "B 2p": 25, "Sr 4d": 24, "the rest": 22}, "states_at_the_fermi_level_per_eV_per_atom_of_its_element": {"Sr 4d": 0.21, "Pd 4d": 0.11, "B 2p": 0.32}}, "structure": {"cell": {"a": 5.605, "c": 23.296}, "sites": [["Sr", "3a", 0, 0, 0], ["Sr", "6c", 0, 0, 0.1442], ["Pd", "3b", 0, 0, 0.5], ["Pd", "18h", 0.1654, 0.8346, 0.3962], ["B", "6c", 0, 0, 0.3314]], "relaxed_in": "r²SCAN", "starting_structure": "a calculated one, made by putting other elements into a structure from the Materials Project or the Crystallography Open Database and relaxing it with the learned potential PET-OMat"}, "ground_state": {"method": "r²SCAN", "program": "our DFT code", "energy_above_hull_meV_per_atom": 3, "magnetic_order": "none"}, "notes_on_the_results": {"notes": ["Within 1.5 eV of the Fermi level the density of states, per eV and atom and averaged over about 0.1 eV, is highest (0.70) at the lower end of that range. Within 1.5 eV of the Fermi level it is lowest (0.17) at −0.10 eV."]}, "run_times": {"this_property": ["Our DFT code, r²SCAN single point with density of states, 2 runs (12 atoms, 8×8×8 k-mesh, 14×14×14 k-mesh for the density of states): 37 to 43 s each on 16 vCPUs (AMD EPYC).", "Of these, the runs added for the analysis of the shells (methods run: r²SCAN) used 9.9 vCPU-minutes.", "Of these, the runs added for the analysis of the Fermi level (methods run: r²SCAN) used 11 vCPU-minutes.", "A calculation may also rest on runs that weren't added for it."]}}